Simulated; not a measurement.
{"formula": "KNO3", "space_group": "Pnma", "property": "effective masses", "method": {"name": "r²SCAN without spin–orbit coupling or phonons, as the bare bands' conductivity masses, averaged over each edge's carriers at 300 K", "program": "The DFT code and BoltzTraP2 26.3.1"}, "notes": ["A carrier's mass is the harmonic mean over directions.", "The distance to the next band is the least at one k-point, among the states within 0.1 eV of the edge.", "Values are capped at 50 mₑ. A heavier mass is only rough, and the interpolation's noise can make it far too light.", "Coordinates of k are in the reciprocal axes of the conventional cell.", "The remaining notes are on the crystal's structure and ground state.", "The gap in r²SCAN is typically 20 to 30% too narrow, by our tests."], "caution": "Some of these results are doubtful; see the notes after them.", "values": {"electron_mass_mₑ": 6.0, "electron_masses_by_direction_mₑ": {"along b": 2.8, "along a": 14, "along c": 15}, "electron_density_of_states_mass_mₑ": 9.7, "effective_density_of_conduction_states_at_300_K_per_cm3": 7.6e+20, "conduction_bottom_at": "near k = (0, 0, 0.21)", "distance_to_the_next_conduction_band_eV": 0.0, "hole_mass_mₑ": 16, "hole_masses_by_direction_mₑ": {"along b": 10, "along a": 13, "along c": "over 50"}, "hole_density_of_states_mass_mₑ": 16, "effective_density_of_valence_states_at_300_K_per_cm3": 1.6e+21, "valence_top_at": "Γ", "distance_to_the_next_valence_band_eV": 0.0}, "structure": {"cell": {"a": 7.114, "b": 5.753, "c": 7.058}, "sites": [["K", "4c", 0.1419, 0.25, 0.0962], ["N", "4c", 0.135, 0.25, 0.6387], ["O", "4c", 0.2469, 0.25, 0.5021], ["O", "8d", 0.0798, 0.0615, 0.7085]], "relaxed_in": "r²SCAN", "starting_structure": "a calculated one from the Materials Project"}, "ground_state": {"method": "r²SCAN", "program": "dft", "energy_above_hull_meV_per_atom": 15, "magnetic_order": "none"}, "notes_on_the_results": {"notes": ["The valence band comes within 0.02 eV of its top at a point near k = (0, 0, 0.21) too.", "Holes, whose edge lies at Γ: 10.1 mₑ along b, 13.4 along a and 53 along c, with a harmonic mean of 15.6. Their band comes within 0.02 eV of that edge at a point near k = (0, 0, 0.21), where the gap counts as direct. Their density-of-states mass, with all bands and valleys, is 15.9 mₑ. At the edge's own wavevector, the next band lies 0.04 eV lower. Among the states within 0.1 eV of the edge, that vertical distance falls to zero.", "The remaining notes are on the crystal's structure and ground state.", "The crystal's relaxation moved far from the starting structure.", "The crystal lies 15 meV per atom above another structure of this formula, a measured one (COD 9012754) in space group Pnma too but with its atoms arranged differently."], "on_the_method": {"known_error": "We have no test on bands as narrow as its electrons' and holes', whose masses depend strongly on the functional, and whose real carriers often hop as small polarons."}}, "run_times": {"this_property": ["r²SCAN single point with band energies, 5 runs (20 atoms, 36 k-points): from 8 s (bands at 39 k-points) to 17 s (bands at 320 k-points) on 16 vCPUs (AMD EPYC), summing to 61 s.", "r²SCAN single point with band energies (20 atoms, 36 k-points, bands at 2 k-points): 10 s on 4 vCPUs (AMD EPYC).", "BoltzTraP2, band interpolation and Boltzmann transport (20 atoms, 8 bands, 269 irreducible k-points): 4 s on 4 vCPUs (AMD EPYC).", "Together these used 17 vCPU-minutes."]}}